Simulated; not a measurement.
{"material": "amorphous Ta₇₆Ti₂₄", "nominal_atomic_percent": {"Ta": 76.0, "Ti": 24.0}, "how_its_cells_were_made": "The learned potential PET-MAD-S 1.6 cooled 6 melts of about 100 atoms (starting temperature 2500 to 3000 K) at 61 to 210 K/ps, with its pressure corrected to DFT's, to 45% of their starting temperature, and then to 300 K in a few ps. VASP, in r²SCAN at one k-point, without spin, then relaxed each glass's atoms and volume at 0 K. So fast a quench leaves more disorder than a real glass has, and the composition may really crystallise or unmix.", "cells": 6, "density": {"method": "The volume that VASP's r²SCAN gave after the learned potential's quench.", "known_error": "Against 31 measured amorphous metals it was 3% high on average, and its root-mean-square error in a change was 9%.", "g_per_cm3": 13.5}, "resistivity": {"method": "Calculated by the Kubo–Greenwood formula, in r²SCAN without spin, by our plane-wave PAW DFT code, at 500 eV on a shifted 3×3×3 mesh. The formula's delta function is broadened to a half-width of 0.1 eV at 1/e of its height. The cells' conductivities are averaged over the axes and then over the cells. The structure is VASP's relaxed one, with no thermal motion, so the temperature enters only by the Fermi function. Spin–orbit coupling, localisation beyond the cell, and a real sample's impurities, voids and surfaces are left out.", "known_error": "It narrowly missed our bar on 93 measured amorphous metals with under 40% of Mn, Fe and Co. It was about 10% low on average, and the root-mean-square error of the logarithm was 26% (32% among films), against 53% for one constant. By a split made afterwards, the 71 that are based on transition metals give 21% against 28%, with 83% of clearly different pairs in the right order, where our bar is 85%. All ten that measure over 300 µΩ cm came out at 0.4 to 0.7 of that. Only one of the 93 held nitrogen, and none was a boride or phosphide of an early transition metal.", "numerical_tests": "In tests on other cells, a 4×4×4 mesh moved seven resistivities by −2 to +7%. In PBEsol, 200 atoms moved three glasses' by about 1%, and raised a better conductor's by 19%. Our own sum on VASP's matrix elements agreed within 3% in three cells, in r²SCAN and PBEsol.", "cautions": ["Some of these results are doubtful; see the notes after them."], "at_300_k_microohm_cm": 147.0, "its_standard_error_over_the_cells": 2.0, "by_cell_microohm_cm": {"1": 148.0, "2": 144.0, "3": 143.0, "4": 153.0, "5": 147.0, "6": 151.0}, "at_other_broadenings_microohm_cm": {"0.05 eV": 147.0, "0.2 eV": 146.0, "0.4 eV": 139.0}, "notes_on_the_results": {"cautions": ["In cells 3, 4 and 5, Bragg reflections are stronger than in most of our glasses, and such partial order can lower the resistivity.", "Among the checked alloys that were calculated at 100 to 200 µΩ cm, one constant did as well as this method (22%), so a small difference from another such alloy may not be real."]}}, "thermal_conductivity": {"method": "The electrons' part is from the same Kubo–Greenwood sums, in r²SCAN without spin, by our plane-wave PAW DFT code. The vibrations' part is by the harmonic theory of Allen and Feldman, in r²SCAN without spin, by our plane-wave PAW DFT code. That relaxed the atoms of cells 1 and 2 again, and found the force constants by perturbation theory, at 500 eV and Γ with the levels smeared by 0.2 eV. They were interpolated to 4×4×4 wavevectors, and the theory's delta function was given a standard deviation of 0.43 meV. The structure is frozen at every temperature. Anharmonicity and the long free paths of sound waves are left out.", "known_error": "It failed our check on 17 totals from laboratories, with a root-mean-square error of the logarithm of 44%, against 42% for a guess from one resistivity for all. Without one paper's three Fe–Sn films, whose values are indirect, those are 27 and 39%. By a split made afterwards, the seven non-magnetic ones, all bulk glasses of Zr or Pd, give 9 and 15%, but are too few to judge by. The electrons' part has the resistivity's error. In five non-magnetic glasses the vibrations' part was 0.4 to 0.8 of what the measured total leaves after the Wiedemann–Franz law. Only room temperature was compared.", "total_at_300_k_w_per_m_k": 5.43, "electrons_part_at_300_k_w_per_m_k": 4.95, "their_lorenz_number_v2_per_k2": 2.43e-08, "vibrations_part_at_300_k_w_per_m_k": 0.48, "total_by_temperature_w_per_m_k": {"100 K": 2.07, "150 K": 2.93, "200 K": 3.77, "250 K": 4.6, "300 K": 5.43, "400 K": 7.13, "500 K": 8.85, "600 K": 10.6}}, "thermopower": {"method": "The same Kubo–Greenwood sums, in r²SCAN without spin, by our plane-wave PAW DFT code.", "known_error": "It isn't converged in the mesh or the broadening, and halving or doubling that flipped its sign in about a third of 270 alloys. In three papers' nine glasses, eight of them based on Ca or Ga, its sign was right, and its root-mean-square error was 4 µV/K, against 6 for guessing zero. It didn't follow their changes with composition.", "at_300_k_microvolt_per_k": 3.6, "its_standard_error_over_the_cells": 0.3, "at_other_broadenings_microvolt_per_k": {"0.05 eV": 4.8, "0.2 eV": 3.2}}, "density_of_states": {"method": "Our sums over the same levels, in r²SCAN without spin, by our plane-wave PAW DFT code, each broadened by exp(−x²/s²) with s = 0.15 eV, and counting both spins.", "known_error": "It wasn't checked against measurements. A measured Sommerfeld coefficient is larger than the bare one, by the electrons' coupling to vibrations and spins.", "at_the_fermi_level_per_ev_and_atom": 0.95, "bare_sommerfeld_coefficient_mj_per_k2_and_mole_of_atoms": 2.2, "by_depth_below_the_fermi_level_per_ev_and_atom": {"0.5 eV": 1.23, "1 eV": 1.43, "1.5 eV": 1.42, "2 eV": 1.06, "2.5 eV": 0.64, "3 eV": 0.68, "3.5 eV": 0.81, "4 eV": 0.71, "4.5 eV": 0.34, "5 eV": 0.24, "5.5 eV": 0.14, "6 eV": 0.12, "6.5 eV": 0.1, "7 eV": 0.07, "7.5 eV": 0.06, "8 eV": 0.01}}, "thermodynamics": {"method": "Our harmonic sums over the modes of cells 1 and 2, in r²SCAN without spin, by our plane-wave PAW DFT code, at constant volume and with no part for electrons or spins.", "known_error": "They weren't checked against measurements. They leave out anharmonicity, expansion, the glass transition and the configurational entropy.", "heat_capacity_j_per_g_k": {"100 K": 0.12, "150 K": 0.143, "200 K": 0.153, "250 K": 0.158, "300 K": 0.16, "400 K": 0.163, "500 K": 0.165, "600 K": 0.166}, "vibrational_entropy_at_300_k_j_per_k_and_mole_of_atoms": 38.8, "zero_point_energy_mev_per_atom": 25.5}, "notes_on_the_results": {"remarks": ["6 of the 6 melts showed Bragg peaks at first, and ended amorphous only when cooled again, faster."]}, "run_times": ["r²SCAN ground state and Kubo–Greenwood sums in our DFT code, 6 runs (100 atoms): 384 to 406 s each on 16 vCPUs (AMD EPYC).", "r²SCAN relaxation, perturbation theory and Allen–Feldman sums in our DFT code, 2 runs (100 atoms): 844 to 1,173 s each on 16 vCPUs (AMD EPYC)."]}